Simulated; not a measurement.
{"formula": "SrPd2Sb2", "space_group": "P4/nmm", "property": "dilute substitutional solute", "of": {"solute": "Ir"}, "method": {"name": "r²SCAN supercell, relaxed in a fixed cell and corrected for its strain", "program": "dft", "known_error": "In pure non-magnetic metals, plain r²SCAN missed 22 measured heats of solution by 0.13 eV on average and up to 0.5, 32 changes of volume by 0.6 Å³ and up to 3.8, with transition metals' the worst, and 18 bindings with a vacancy by 0.07 eV and up to 0.2, and all three heats at saturation were 0.3 to 0.7 eV too high; no compound was checked."}, "notes": ["One atom of Ir took the place of one of Pd or Sb or Sr in a supercell of 50 atoms that repeats every 10.4 Å, and the atoms were relaxed in the fixed cell. Each of five unlike sites was calculated.", "An element's sites are numbered in the order in which the structure lists them.", "The values leave out spin–orbit coupling."], "values": {"replaces": "Pd", "site": ["Pd", "2c", 0.25, 0.25, 0.6279], "heat_of_solution_from_its_element_eV": -0.36, "chemical_potential_of_the_replaced_atom_for_that_heat_from_its_element_eV": -0.84, "heat_of_solution_at_saturation_eV": 0.05, "change_of_volume_Å3_per_solute_atom": -3.4}, "structure": {"origin_choice": 2, "cell": {"a": 4.667, "c": 10.771}, "sites": [["Sr", "2c", 0.25, 0.25, 0.2407], ["Pd", "2a", 0.75, 0.25, 0], ["Pd", "2c", 0.25, 0.25, 0.6279], ["Sb", "2b", 0.75, 0.25, 0.5], ["Sb", "2c", 0.25, 0.25, 0.8735]], "relaxed_in": "r²SCAN", "starting_structure": "a calculated one from the Materials Project"}, "ground_state": {"method": "r²SCAN", "program": "dft", "energy_above_hull_meV_per_atom": 0, "magnetic_order": "none"}, "notes_on_the_results": {"notes": ["Its heat of solution on Pd2 is −0.36 eV, counted from fcc Ir (space group Fm-3m), so dissolving it gives off heat. That is for the growth of the host that favours the solute most, with a chemical potential, counted from the element at 0 K, of −0.84 eV for Pd, in equilibrium with solid PdSb₂ from the Materials Project and solid Sr₂Sb₃ from the Materials Project. The heat would be −0.08 eV on Pd1, 1.25 eV on Sb1, 2.80 eV on Sr and 2.93 eV on Sb2, in the growth that favours each. So those differences needn't be site preferences. The Ir prefers the site of Pd2 to that of Sb1 by 2.14 eV where the host is grown poorest in Pd, the site of Pd2 to that of Sb1 by 1.23 eV where it is poorest in Sb, and the site of Pd2 to that of Sb1 by 1.50 eV where it is poorest in Sr. At saturation the heat on Pd2 is 0.05 eV, with chemical potentials, counted from the elements at 0 K, of −0.04 eV for Ir and −0.47 eV for Pd, in equilibrium with solid SrPd₃Sb₂ from Alexandria, solid IrSb₂ from the Materials Project and solid Sr₃Pd₄Sb₄ from Alexandria. That heat depends on how stable solid SrPd₃Sb₂ and solid Sr₃Pd₄Sb₄ really are, for which only a predicted structure was used. The higher the heat at saturation, the less dissolves.", "With the Ir on Pd2, relaxing moves the nearest atoms: 5 Sb by up to 0.17 Å inwards. The Ir ends 0.14 Å off the site, and as nearest neighbours has 5 Sb at 2.64 Å. By the cell's stress and the host's bulk modulus, each atom of Ir would shrink the crystal by 3.4 Å³, or 15% of a mean atom's volume. The Ir has next to no moment.", "On Pd1 the Ir would change the volume by −2.1 Å³, and has 4 Sb at 2.63 Å. On Sb1 it would change the volume by −13.3 Å³, and has 2 Sb at 2.69 Å and 4 Pd at 2.83 Å. On Sr it would change the volume by −1.9 Å³, ends 1.43 Å off the site, and has 3 Sb at 2.56 to 2.74 Å and 4 Pd at 2.71 to 2.88 Å. On Sb2 it would change the volume by −7.0 Å³, and has 5 Pd at 2.54 to 2.70 Å.", "No site between the atoms was calculated. Each cell was relaxed again after the Ir had been pushed 0.3 Å off its place, so that no symmetry could hold it. That gained no more than 0.02 eV. A lower form may still have been missed. Zero-point motion and the entropy of vibrations are left out."]}, "run_times": {"this_property": ["Choice of a supercell: 3 s on 16 vCPUs (AMD EPYC).", "r²SCAN single point, 3 runs (10 atoms, 720 k-points): 96 s to 1.8 min each on 4 vCPUs (AMD EPYC), summing to 5.2 min.", "r²SCAN single point, 15 runs (50 atoms): from 1.7 min (18 k-points, spin-polarised) to 11 min (144 k-points) on 16 vCPUs, summing to 69 min.", "r²SCAN relaxation in a fixed cell, 15 runs (50 atoms, 18 k-points): from 68 s (5 steps) to 2.8 min (11 steps) on 16 vCPUs, summing to 25 min.", "Together these used 25 vCPU-hours.", "Its runs, timed or not, include those on the perfect crystal, but not any shared ones behind its elements' energies and its competing phases."]}}